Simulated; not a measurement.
{"formula": "Ca2Sn3", "space_group": "P4/mbm", "property": "orbital make-up of the electronic states", "method": {"name": "r²SCAN, with Löwdin's projections of the states", "program": "our DFT code", "known_error": "In our tests on 61 crystals, our DFT code and VASP agreed within 0.05 eV on a centre and 1 point on a share nine times in ten, but another choice of orbitals often changes a share by 10 to 60% of itself, and typically moves a centre by 0.1 eV, or by 0.3 for an early metal's d and 0.7 for a metal's p."}, "notes": ["Our DFT code projects the states on free atoms' orbitals, made orthogonal by Löwdin's method, and our own script averages over energy, so counts and shares are approximate.", "A shell's centre is the mean energy of the middle 80% of its filled states, over all its element's atoms, and its marks are the means around their 10% and 90% points. Its count includes its share of the bonds, so a formally empty shell has one too.", "Energies are from the Fermi level, and states are counted down to −17 eV. A shell may have gaps between its marks, so its centre is a mean and needn't be a level. Weight in a distant band can pull a mark far out, and the centre too.", "Densities of states are of both spins, and are converged to about 5%, except beside narrow peaks and in dips. Those at the Fermi level are averaged over about 0.1 eV, so beside a steep edge they take in its tail.", "The rest of the states lies in shells that aren't named, such as most elements' outer s, or in no orbital, as between the atoms. Most metals' empty p shells aren't projected on, so their neighbours' counts and shares take in part of that weight.", "The empty d shell of Ca is projected on for the shares, and not for the counts.", "The d shell of Ca is wide enough to take in part of the neighbours' states, so its weight at the Fermi level can be too high.", "These states are calculated without spin–orbit coupling, which would split Sn 5p."], "structure": {"cell": {"a": 7.899, "c": 4.682}, "sites": [["Ca", "4g", 0.1736, 0.6736, 0], ["Sn", "2b", 0, 0, 0.5], ["Sn", "4h", 0.3716, 0.8716, 0.5]], "relaxed_in": "r²SCAN", "starting_structure": "a calculated one from the Alexandria database"}, "values": {"filled_shells": {"Sn 5s": {"electrons_per_atom": 1.6, "centre_eV": -7.06, "lower_mark_eV": -9.3, "upper_mark_eV": -2.5}, "Sn 5p": {"electrons_per_atom": 3.2, "centre_eV": -2.27, "lower_mark_eV": -6.2, "upper_mark_eV": -0.5}}, "states_at_the_fermi_level_per_eV_per_atom": 0.42, "mean_states_per_eV_per_atom_in_ranges_from_the_fermi_level": {"−1.5 to 0 eV": 0.56, "−0.3 to 0 eV": 0.47, "0 to 0.3 eV": 0.36, "0 to 1.5 eV": 0.36}, "shares_at_the_fermi_level_percent": {"Sn 5p": 60, "Ca 3d": 23, "Sn 5s": 12, "the rest": 5}, "states_at_the_fermi_level_per_eV_per_atom_of_its_element": {"Ca 3d": 0.25, "Sn 5s": 0.086, "Sn 5p": 0.42}}, "ground_state": {"method": "r²SCAN", "program": "our DFT code", "energy_above_hull_meV_per_atom": 53, "magnetic_order": "none"}, "notes_on_the_results": {"notes": ["Within 1.5 eV of the Fermi level the density of states, per eV and atom and averaged over about 0.1 eV, is highest (0.71) at −0.50 eV. Within 1.5 eV of the Fermi level it is lowest (0.28) at +0.50 eV."]}, "run_times": {"this_property": ["Our DFT code, r²SCAN single point with density of states, 2 runs (10 atoms, 200 k-points, 1,134-point k-mesh for the density of states): 18 to 20 s each on 16 vCPUs (AMD EPYC).", "Of these, the runs added for the analysis of the shells (methods run: r²SCAN) used 4.8 vCPU-minutes.", "Of these, the runs added for the analysis of the Fermi level (methods run: r²SCAN) used 5.3 vCPU-minutes.", "A calculation may also rest on runs that weren't added for it."]}}